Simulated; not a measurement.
{"formula": "Li2Nb2SeS3", "space_group": "P3m1", "property": "spin–orbit splittings at the band edges", "method": {"name": "r²SCAN with spin–orbit coupling", "program": "dft", "known_error": "In our tests on 11 semiconductors with no atom heavier than tellurium, r²SCAN's split-off energies were typically 5% under the measured ones (in Carrier and Wei, arXiv:cond-mat/0403409), while its gaps are usually too narrow, and its spin splittings have had only one test against measurement (Sakano et al., arXiv:1205.3005)."}, "notes": ["The bands, and so the gap, were made self-consistent with spin–orbit coupling, with no atom moved.", "Coordinates of k are in the reciprocal axes of the conventional cell."], "values": {"r²SCAN_gap_without_the_coupling_eV": 0.78, "r²SCAN_gap_with_the_coupling_eV": 0.77, "valence_top_at": "Γ", "conduction_bottom_at": "near k = (0.18, 0.17, 0)", "valence_spin_splitting_meV": 0, "valence_spin_splitting_coefficient_α_eV_Å": "under 0.05", "conduction_spin_splitting_meV": 10}, "structure": {"cell": {"a": 3.406, "c": 13.083}, "sites": [["Li", "1a", 0, 0, 0], ["Li", "1a", 0, 0, 0.4902], ["Nb", "1a", 0, 0, 0.2431], ["Nb", "1a", 0, 0, 0.7324], ["Se", "1b", "1/3", "2/3", 0.8625], ["S", "1b", "1/3", "2/3", 0.6137], ["S", "1c", "2/3", "1/3", 0.1235], ["S", "1c", "2/3", "1/3", 0.3623]], "relaxed_in": "r²SCAN", "starting_structure": "a calculated one from the Open Quantum Materials Database"}, "ground_state": {"method": "r²SCAN", "program": "dft", "energy_above_hull_meV_per_atom": 7, "magnetic_order": "none"}, "notes_on_the_results": {"notes": ["Without the coupling, neither edge is a threefold level that lies clear of the other bands, so no split-off energy is given.", "Spins at the valence edge: the band's two branches lie within 1 meV of each other. Near Γ they have no splitting that is linear in k, or one with a coefficient under 0.05 eV Å. The fit gives about 0.023, which is too small to be resolved here.", "Spins at the conduction edge: the band's two branches lie 10 meV apart. The edge is a valley away from the k-points at which time reversal makes them meet, so it has no linear coefficient.", "The remaining notes are on the crystal's structure and ground state.", "At its size, the gap in r²SCAN is typically 20 to 40% too narrow, by our tests, and can be under half the real one."]}, "run_times": {"this_property": ["r²SCAN+SOC single point with band energies (8 atoms, 144 k-points, with a search for the band edges over many further k-points): 18 s on 16 vCPUs (AMD EPYC)."]}}